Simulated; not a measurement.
{"formula": "Sr2MgAu3In4", "space_group": "P-4m2", "property": "Mössbauer parameters", "of": {"nucleus": "197Au"}, "method": {"name": "r²SCAN", "program": "dft", "known_error": "Those of linear gold(I) were 11 to 38% too small, and those of square-planar gold(III) up to 1.9 mm/s off, most of all where the measured one is near zero."}, "notes": ["Spin–orbit coupling is left out, which can move the gradients at and beside Au and In. In our tests it moved some heavy elements' by next to nothing, and Bi's in Bi₂Se₃ by over half.", "The line was fitted to shifts from −1.47 to +2.45 mm/s, so one outside that range may be further off."], "caution": "Some of these results are doubtful; see the notes after them.", "values": {"sites": {"Au1": {"isomer_shift_mm_per_s": null, "quadrupole_splitting_mm_per_s": -0.66, "Vzz_1e21_V_per_m2": -6.18, "asymmetry": 0, "Vzz_axis": "along c"}, "Au2": {"isomer_shift_mm_per_s": null, "quadrupole_splitting_mm_per_s": -0.78, "Vzz_1e21_V_per_m2": -7.32, "asymmetry": 0.23, "Vzz_axis": "along c (towards a neighbouring In)"}}}, "structure": {"cell": {"a": 4.517, "c": 12.344}, "sites": [["Sr", "2g", 0, 0.5, 0.2585], ["Mg", "1a", 0, 0, 0], ["Au", "1b", 0.5, 0.5, 0], ["Au", "2g", 0, 0.5, 0.6378], ["In", "1c", 0.5, 0.5, 0.5], ["In", "1d", 0, 0, 0.5], ["In", "2g", 0, 0.5, 0.8582]], "relaxed_in": "r²SCAN", "starting_structure": "a calculated one from the Alexandria database"}, "ground_state": {"method": "r²SCAN", "program": "dft", "energy_above_hull_meV_per_atom": 64, "magnetic_order": "none"}, "notes_on_the_results": {"notes": ["The parameters are for atoms at rest. Velocities are for the γ ray of 77.3 keV. The splitting has the sign of eQVzz, for the ground level's tabulated quadrupole moment Q of +547 mb (Stone, IAEA, INDC(NDS)-0833, 2021). A site's number counts its element's sites in the structure's order.", "At Au1 the isomer shift comes out as +3.09 mm/s.", "At Au2 the isomer shift comes out as +4.22 mm/s.", "At Au2, a coarser mesh of k-points changes the quadrupole splitting by 0.05 mm/s.", "By Löwdin's projections in the DFT code, Au1's d orbitals hold 9.69 electrons, and dxy + dx²−y² − (dxz + dyz)/2 − dz² is +0.03, with z along the axis of Vzz; Au2's d orbitals hold 9.63 electrons, and dxy + dx²−y² − (dxz + dyz)/2 − dz² is +0.01, with z along the axis of Vzz. These counts move charge from anions to cations, so they compare only between sites with like neighbours, and to about 0.03 electron. A positive imbalance makes Vzz more positive, but uneven p orbitals, which aren't counted, often outweigh it.", "The isomer shift is against a source in Pt, from the density at the nucleus by a straight line that is fitted to the measured shifts of 12 sites. It misses those by nearly a fifth of their range, so the shift isn't given as a value."]}, "run_times": {"this_property": ["r²SCAN single point with electric field gradients (10 atoms, 1,568 k-points): 4.9 min on 4 vCPUs (Intel Xeon).", "r²SCAN single point with electric field gradients on a coarser k-mesh as a check (10 atoms, 768 k-points): 34 s on 4 vCPUs (Intel Xeon).", "r²SCAN single point (10 atoms, 384 k-points): 42 s on 4 vCPUs (AMD EPYC).", "Together these used 25 vCPU-minutes."]}}